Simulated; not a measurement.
{"material": "amorphous SiO₂/largely crystalline HfO₂ with an oxide layer of 75% Nb and 25% Th", "family": "dipole layers between amorphous silica and largely crystalline hafnia", "design": {"dopant": "Nb", "codopant": "Th", "share": 25}, "added_cations_1e14_per_cm2": {"Nb": 5.44, "Th": 1.81}, "method": "Learned potentials made this structure. NEP89 quenched the two films, and PET-MAD relaxed them, and then, with every mass set to 25 u, melted the middle of the stack at 5000 K, held it at 3200 K for 4.5 ps, cooled it to 1400 K in 9 ps and then to 100 K, and relaxed it. r²SCAN at 500 eV (PAW, Γ point, dipole correction) then relaxed it for up to 12 steps, towards 0.12 eV/Å. Atoms tagged 0 stayed where the potentials put them, and those tagged 2 moved as one body. The undoped stacks' and crystalline oxides' values were calculated beforehand in the DFT code, with the same PAW files. A threshold shift is the vacuum step of a blank, which is the same stack with a layer of HfO₂, less this stack's.", "check_against_measurements": "This method missed its check: for six elements, differences between mean shifts were 0.32 V off, where 0.25 was allowed and predicting no change gives 0.44. That supports a large change's direction, and not its size. The other quantities are unchecked. No measured shift was compared for Nb. No measured shift was compared for Th.", "limits": "There is no silicon channel, gate metal or fixed charge, and the layer was put at the interface by hand. The potentials have no explicit long-range electrostatics. PET-MAD's energies favour large dipoles more than r²SCAN's do, so it probably exaggerates differences between layers. The slab's free faces can set its gap. The melt's height is fixed by an assumed volume for each oxide, which the added thickness mostly repeats.", "note": "This is one small glass. Its step scatters from glass to glass by 0.6 to 1.2 V, depending on the layer, so only the mean of many is a prediction. A state's shares are as the DFT code divides it among the atoms, and another division would give other shares.", "zero_of_the_shifts": "The blank only adds HfO₂ to HfO₂, which should shift nothing, yet its vacuum step lies 0.26 ± 0.05 V from that of the stack with no layer, for an unknown cause. So the zero of these shifts is unsure by about that much, and those from the blank were mostly more negative than the measured ones. This layer's mean shift is negative from the blank and positive from the stack with no layer, so the calculation doesn't show which way it moves a threshold.", "threshold_shift_of_all_cells_V": {"mean": -0.131, "standard_error": 0.058, "cells": 126, "mean_from_the_stack_with_no_layer": 0.15}, "r2SCAN": {"vacuum_step_hafnia_less_silica_eV": -1.855, "slab_gap_eV": 3.015, "highest_filled_state_shares": {"O": 0.95, "Si": 0.0, "Hf": 0.03, "Nb": 0.01, "Th": 0.01}, "lowest_empty_state_shares": {"O": 0.29, "Si": 0.0, "Hf": 0.06, "Nb": 0.64, "Th": 0.0}, "threshold_shift_V": 0.44, "largest_force_left_eV_per_angstrom": 0.115, "dopants": {"Nb": {"effective_coordination_number": 4.74, "oxygen_bond_angstrom": 1.927, "share_of_its_oxygens_on_Si": 0.1, "share_of_its_oxygens_on_Hf": 0.77}, "Th": {"effective_coordination_number": 6.59, "oxygen_bond_angstrom": 2.362, "share_of_its_oxygens_on_Si": 0.13, "share_of_its_oxygens_on_Hf": 0.6}}, "Si_O_Si_bridges": 45, "oxygens_on_one_Si": 6, "O_O_bonds": 0}, "structure_from_the_learned_potentials": {"cell_angstrom": [10.5, 10.5, 30.0], "elements": "O O O O O Si Si O Si Si Si O Si Si O O O Si O Si Si O O Si Si Si O O O O O Si O O O O O O O O Si O O O Si O O O O O O O O Si O O O Si Si O Si Si Si O Si O Si O O O O O Hf O O O Hf O Hf O O O O O O O Hf O O O Hf Hf O O O O Hf O O O O O O Hf Hf O Hf O Hf O O Hf O O Hf Hf O O Hf O Hf O Hf O Hf O Hf O O Hf O Hf O O Hf O O O O O O O Hf Hf O O O O Nb O O O O O Nb O O Nb O O Nb Nb O O O O O Th Nb O Th", "tags": "101011000000111100101101001100010011001110100001010111001011010010110110211222221212112212212221212111111112222111222112211211122212121221211211111111111111111111111111111", "positions_angstrom": [[9.446, 7.52, 10.378], [6.463, 9.793, 5.379], [8.477, 5.968, 12.333], [7.145, 3.904, 5.759], [5.986, 5.221, 12.693], [9.218, 0.885, 9.079], [5.062, 9.721, 6.217], [4.737, 3.018, 6.302], [2.286, 0.317, 6.296], [1.471, 7.931, 7.565], [6.609, 5.971, 8.652], [3.157, 4.156, 8.033], [2.04, 5.708, 11.879], [9.632, 6.137, 11.228], [1.179, 8.223, 9.157], [5.825, 1.734, 17.227], [5.326, 6.929, 8.277], [5.747, 4.28, 6.494], [3.085, 6.77, 12.501], [3.699, 2.698, 7.492], [0.016, 8.718, 10.168], [4.742, 3.683, 11.007], [3.79, 0.089, 5.66], [5.275, 3.779, 12.57], [8.681, 3.822, 6.327], [6.807, 9.943, 8.646], [9.685, 10.03, 9.788], [4.482, 8.905, 12.012], [4.597, 8.189, 6.107], [6.177, 4.528, 8.045], [0.676, 4.201, 8.671], [4.094, 2.358, 10.292], [8.748, 3.639, 7.947], [8.982, 10.395, 5.439], [0.56, 6.359, 11.919], [6.783, 5.928, 10.249], [1.889, 9.407, 7.008], [8.011, 6.479, 7.931], [9.687, 2.224, 9.865], [7.586, 0.818, 9.046], [2.16, 4.152, 9.323], [4.516, 2.015, 8.711], [9.118, 2.313, 16.465], [9.978, 0.842, 7.656], [9.97, 1.032, 6.04], [5.452, 10.163, 7.756], [8.366, 7.775, 5.616], [2.498, 2.755, 10.131], [2.732, 6.909, 7.313], [0.687, 9.245, 11.566], [0.962, 0.732, 5.432], [1.584, 1.313, 13.154], [4.465, 1.181, 11.378], [3.694, 8.095, 13.193], [9.45, 2.54, 5.68], [2.49, 1.681, 7.17], [6.702, 7.734, 12.172], [7.912, 9.303, 5.958], [6.036, 9.024, 11.506], [6.354, 9.054, 9.916], [9.066, 6.73, 6.671], [6.951, 6.182, 11.847], [4.341, 6.862, 6.968], [4.889, 5.607, 6.063], [5.645, 1.065, 12.57], [9.337, 5.275, 5.989], [9.739, 3.715, 9.215], [6.661, 10.411, 12.059], [0.046, 7.358, 7.001], [2.384, 5.41, 10.312], [9.411, 4.821, 10.322], [7.828, 9.237, 7.591], [9.51, 9.349, 23.081], [2.959, 5.193, 18.856], [3.845, 9.347, 20.929], [0.123, 0.599, 22.802], [6.842, 7.599, 24.172], [5.69, 2.349, 24.612], [4.251, 2.347, 23.092], [2.882, 9.341, 24.554], [3.748, 7.623, 18.822], [0.438, 5.85, 24.618], [9.824, 5.923, 16.868], [5.691, 5.852, 24.612], [3.783, 0.408, 18.881], [9.247, 2.401, 20.834], [6.843, 4.1, 24.178], [2.881, 5.844, 24.566], [5.169, 4.035, 18.654], [0.124, 4.098, 22.805], [9.508, 2.35, 23.084], [2.388, 7.582, 20.528], [2.845, 0.598, 22.607], [5.371, 4.097, 22.796], [2.882, 2.34, 24.571], [10.051, 10.1, 14.321], [9.509, 5.85, 23.08], [9.051, 0.516, 18.744], [0.439, 2.347, 24.621], [3.939, 2.292, 20.844], [6.784, 2.574, 20.324], [2.736, 9.283, 16.781], [5.308, 9.436, 17.047], [5.151, 2.106, 19.2], [7.88, 5.914, 17.648], [6.906, 5.693, 19.678], [9.433, 0.288, 16.111], [5.372, 7.596, 22.786], [4.254, 5.845, 23.091], [2.848, 7.585, 22.606], [8.13, 2.353, 24.55], [7.953, 7.429, 20.508], [2.58, 6.35, 16.41], [1.567, 5.919, 21.16], [1.591, 7.595, 24.191], [1.589, 4.094, 24.197], [8.098, 4.099, 22.593], [3.584, 1.378, 15.839], [1.209, 5.718, 17.701], [8.098, 0.603, 22.592], [6.839, 0.6, 24.175], [7.757, 4.934, 15.898], [2.424, 0.608, 20.494], [8.13, 9.35, 24.542], [2.25, 4.192, 20.536], [1.35, 2.292, 20.679], [8.009, 0.78, 20.418], [2.846, 4.087, 22.613], [0.44, 9.347, 24.619], [4.255, 9.346, 23.084], [6.26, 0.293, 19.621], [1.591, 0.595, 24.193], [5.72, 6.607, 17.48], [0.126, 7.6, 22.797], [8.123, 4.123, 20.416], [5.691, 9.349, 24.605], [8.13, 5.853, 24.544], [10.108, 9.263, 17.184], [8.101, 7.597, 22.59], [9.026, 9.307, 20.735], [9.12, 5.817, 21.013], [5.369, 0.599, 22.79], [5.013, 9.252, 19.213], [3.977, 7.707, 16.493], [6.342, 2.527, 12.681], [6.161, 8.077, 20.222], [0.912, 7.506, 18.901], [4.48, 7.814, 14.571], [10.342, 9.125, 19.028], [10.213, 3.787, 14.234], [4.19, 3.532, 13.736], [8.661, 7.624, 18.66], [8.602, 4.174, 18.469], [1.109, 0.176, 18.812], [5.694, 0.46, 15.942], [2.418, 2.295, 18.222], [1.247, 9.266, 20.708], [4.868, 5.795, 19.106], [1.946, 4.381, 12.75], [7.488, 0.094, 15.668], [2.501, 0.645, 17.127], [9.464, 4.084, 15.828], [0.642, 4.432, 19.269], [0.88, 3.957, 16.595], [4.258, 5.888, 20.932], [2.442, 9.045, 13.716], [5.2, 0.587, 14.054], [2.137, 3.132, 14.458], [1.013, 10.099, 13.191], [0.883, 1.109, 16.247], [0.13, 2.424, 18.552]]}, "structure_after_r2SCAN": {"cell_angstrom": [10.5, 10.5, 30.0], "elements": "O O O O O Si Si O Si Si Si O Si Si O O O Si O Si Si O O Si Si Si O O O O O Si O O O O O O O O Si O O O Si O O O O O O O O Si O O O Si Si O Si Si Si O Si O Si O O O O O Hf O O O Hf O Hf O O O O O O O Hf O O O Hf Hf O O O O Hf O O O O O O Hf Hf O Hf O Hf O O Hf O O Hf Hf O O Hf O Hf O Hf O Hf O Hf O O Hf O Hf O O Hf O O O O O O O Hf Hf O O O O Nb O O O O O Nb O O Nb O O Nb Nb O O O O O Th Nb O Th", "tags": "101011000000111100101101001100010011001110100001010111001011010010110110211222221212112212212221212111111112222111222112211211122212121221211211111111111111111111111111111", "positions_angstrom": [[9.501, 7.495, 10.429], [6.463, 9.793, 5.379], [8.496, 5.944, 12.347], [7.145, 3.904, 5.759], [6.015, 5.21, 12.683], [9.223, 0.867, 9.083], [5.062, 9.721, 6.217], [4.737, 3.018, 6.302], [2.286, 0.317, 6.296], [1.471, 7.931, 7.565], [6.609, 5.971, 8.652], [3.157, 4.156, 8.033], [2.09, 5.712, 11.845], [9.666, 6.099, 11.258], [1.194, 8.2, 9.146], [5.902, 1.576, 17.004], [5.326, 6.929, 8.277], [5.747, 4.28, 6.494], [3.128, 6.824, 12.358], [3.699, 2.698, 7.492], [0.04, 8.702, 10.151], [4.763, 3.693, 10.987], [3.79, 0.089, 5.66], [5.363, 3.747, 12.526], [8.681, 3.822, 6.327], [6.807, 9.943, 8.646], [9.682, 9.995, 9.769], [4.541, 8.944, 11.889], [4.597, 8.189, 6.107], [6.177, 4.528, 8.045], [0.676, 4.201, 8.671], [4.109, 2.375, 10.273], [8.748, 3.639, 7.947], [8.982, 10.395, 5.439], [0.58, 6.271, 11.986], [6.805, 5.923, 10.246], [1.889, 9.407, 7.008], [8.011, 6.479, 7.931], [9.699, 2.208, 9.864], [7.587, 0.813, 9.056], [2.157, 4.151, 9.312], [4.516, 2.015, 8.711], [9.16, 2.143, 16.138], [9.978, 0.842, 7.656], [9.97, 1.032, 6.04], [5.452, 10.163, 7.756], [8.366, 7.775, 5.616], [2.51, 2.766, 10.133], [2.732, 6.909, 7.313], [0.809, 9.246, 11.479], [0.962, 0.732, 5.432], [1.639, 1.313, 13.038], [4.53, 1.176, 11.304], [3.754, 8.126, 13.054], [9.45, 2.54, 5.68], [2.49, 1.681, 7.17], [6.74, 7.728, 12.17], [7.912, 9.303, 5.958], [6.11, 9.005, 11.449], [6.406, 8.98, 9.865], [9.066, 6.73, 6.671], [6.979, 6.174, 11.842], [4.341, 6.862, 6.968], [4.889, 5.607, 6.063], [5.755, 1.059, 12.425], [9.337, 5.275, 5.989], [9.742, 3.7, 9.215], [6.77, 10.404, 11.926], [0.046, 7.358, 7.001], [2.37, 5.426, 10.269], [9.424, 4.801, 10.331], [7.828, 9.237, 7.591], [9.485, 9.189, 22.773], [2.966, 5.099, 18.555], [3.838, 9.173, 20.642], [0.098, 0.439, 22.494], [6.817, 7.438, 23.864], [5.665, 2.189, 24.303], [4.226, 2.187, 22.784], [2.857, 9.18, 24.246], [3.746, 7.466, 18.515], [0.413, 5.689, 24.309], [9.826, 5.766, 16.554], [5.666, 5.692, 24.303], [3.777, 0.248, 18.617], [9.271, 2.227, 20.51], [6.817, 3.94, 23.869], [2.856, 5.684, 24.257], [5.142, 3.886, 18.425], [0.099, 3.937, 22.497], [9.482, 2.189, 22.776], [2.383, 7.376, 20.222], [2.82, 0.437, 22.298], [5.346, 3.937, 22.487], [2.857, 2.179, 24.262], [10.044, 9.99, 14.103], [9.484, 5.689, 22.772], [9.039, 0.364, 18.375], [0.414, 2.186, 24.313], [3.937, 2.135, 20.559], [6.813, 2.4, 20.0], [2.727, 9.077, 16.569], [5.298, 9.264, 16.837], [5.16, 1.958, 18.926], [7.903, 5.721, 17.326], [6.948, 5.48, 19.348], [9.415, 0.11, 15.898], [5.347, 7.435, 22.478], [4.228, 5.685, 22.783], [2.823, 7.425, 22.298], [8.104, 2.193, 24.241], [7.93, 7.25, 20.202], [2.6, 6.153, 16.065], [1.562, 5.74, 20.869], [1.565, 7.434, 23.883], [1.564, 3.934, 23.889], [8.073, 3.939, 22.284], [3.636, 1.16, 15.64], [1.225, 5.557, 17.384], [8.073, 0.443, 22.284], [6.814, 0.44, 23.867], [7.743, 4.74, 15.604], [2.407, 0.441, 20.212], [8.104, 9.19, 24.234], [2.276, 4.024, 20.216], [1.357, 2.137, 20.385], [8.04, 0.611, 20.089], [2.821, 3.927, 22.305], [0.414, 9.187, 24.31], [4.23, 9.185, 22.775], [6.264, 0.082, 19.41], [1.566, 0.435, 23.885], [5.714, 6.418, 17.177], [0.101, 7.44, 22.489], [8.152, 3.947, 20.1], [5.666, 9.189, 24.297], [8.105, 5.693, 24.236], [10.181, 9.058, 16.898], [8.075, 7.437, 22.282], [9.001, 9.145, 20.423], [9.107, 5.666, 20.705], [5.344, 0.439, 22.482], [5.01, 9.09, 18.954], [3.99, 7.52, 16.249], [6.462, 2.513, 12.532], [6.077, 7.713, 19.825], [0.929, 7.312, 18.592], [4.594, 7.784, 14.381], [10.354, 8.911, 18.733], [10.228, 3.706, 13.925], [4.35, 3.413, 13.728], [8.696, 7.468, 18.387], [8.654, 3.99, 18.155], [1.104, 0.023, 18.56], [5.727, 0.287, 15.739], [2.441, 2.153, 17.941], [1.225, 9.059, 20.407], [4.899, 5.678, 18.84], [2.152, 4.399, 12.73], [7.495, -0.172, 15.459], [2.516, 0.432, 16.891], [9.474, 3.933, 15.503], [0.671, 4.287, 18.958], [0.877, 3.787, 16.315], [4.236, 5.718, 20.649], [2.532, 9.063, 13.639], [5.288, 0.539, 13.881], [2.268, 3.064, 14.38], [1.084, 10.094, 13.099], [0.898, 0.924, 16.029], [0.157, 2.268, 18.243]]}, "run_times": ["melt and quench of 2 cells with the learned potential PET-MAD, 64 runs (171 atoms): 2,318 to 5,538 s each on 4 vCPUs (AMD EPYC, Intel Xeon).", "r²SCAN relaxation, 128 runs (171 atoms): 137 to 704 s each on 16 vCPUs (AMD EPYC, Intel Xeon).", "HSE06 single point, 4 runs (171 atoms): 494 to 1,164 s each on 16 vCPUs (AMD EPYC, Intel Xeon)."]}